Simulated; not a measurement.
{"material": "amorphous SiO₂/largely crystalline HfO₂ with an oxide layer of 50% Pb and 50% Sr", "family": "dipole layers between amorphous silica and largely crystalline hafnia", "design": {"dopant": "Sr", "codopant": "Pb", "share": 50}, "added_cations_1e14_per_cm2": {"Pb": 3.63, "Sr": 3.63}, "method": "Learned potentials made this structure. NEP89 quenched the two films, and PET-MAD relaxed them, and then, with every mass set to 25 u, melted the middle of the stack at 5000 K, held it at 3200 K for 4.5 ps, cooled it to 1400 K in 9 ps and then to 100 K, and relaxed it. r²SCAN at 500 eV (PAW, Γ point, dipole correction) then relaxed it for up to 12 steps, towards 0.12 eV/Å. Atoms tagged 0 stayed where the potentials put them, and those tagged 2 moved as one body. The undoped stacks' and crystalline oxides' values were calculated beforehand in the DFT code, with the same PAW files. A threshold shift is the vacuum step of a blank, which is the same stack with a layer of HfO₂, less this stack's.", "check_against_measurements": "This method missed its check: for six elements, differences between mean shifts were 0.32 V off, where 0.25 was allowed and predicting no change gives 0.44. That supports a large change's direction, and not its size. The other quantities are unchecked. No measured shift was compared for Pb. Measured with Sr alone, in other stacks: the most negative of five caps of unknown dose (Kirsch et al., Applied Physics Letters, 2008), whose shifts were 0.25 to 0.6 V in size (Sivasubramani et al., VLSI Symposium 2007).", "limits": "There is no silicon channel, gate metal or fixed charge, and the layer was put at the interface by hand. The potentials have no explicit long-range electrostatics. PET-MAD's energies favour large dipoles more than r²SCAN's do, so it probably exaggerates differences between layers. The slab's free faces can set its gap. The melt's height is fixed by an assumed volume for each oxide, which the added thickness mostly repeats.", "note": "This is one small glass. Its step scatters from glass to glass by 0.6 to 1.2 V, depending on the layer, so only the mean of many is a prediction. A state's shares are as the DFT code divides it among the atoms, and another division would give other shares.", "zero_of_the_shifts": "The blank only adds HfO₂ to HfO₂, which should shift nothing, yet its vacuum step lies 0.26 ± 0.05 V from that of the stack with no layer, for an unknown cause. So the zero of these shifts is unsure by about that much, and those from the blank were mostly more negative than the measured ones.", "threshold_shift_of_all_cells_V": {"mean": -1.064, "standard_error": 0.081, "cells": 126, "mean_from_the_stack_with_no_layer": -0.791}, "r2SCAN": {"vacuum_step_hafnia_less_silica_eV": -1.06, "slab_gap_eV": 3.587, "highest_filled_state_shares": {"O": 0.73, "Si": 0.02, "Hf": 0.01, "Pb": 0.23, "Sr": 0.01}, "lowest_empty_state_shares": {"O": 0.36, "Si": 0.01, "Hf": 0.03, "Pb": 0.59, "Sr": 0.01}, "threshold_shift_V": -0.207, "largest_force_left_eV_per_angstrom": 0.506, "dopants": {"Pb": {"effective_coordination_number": 3.62, "oxygen_bond_angstrom": 2.379, "share_of_its_oxygens_on_Si": 0.67, "share_of_its_oxygens_on_Hf": 0.33}, "Sr": {"effective_coordination_number": 5.79, "oxygen_bond_angstrom": 2.531, "share_of_its_oxygens_on_Si": 0.38, "share_of_its_oxygens_on_Hf": 0.67}}, "Si_O_Si_bridges": 43, "oxygens_on_one_Si": 10, "O_O_bonds": 0}, "structure_from_the_learned_potentials": {"cell_angstrom": [10.5, 10.5, 29.0], "elements": "O O Si O O O O O O Si Si O Si Si Si O O O Si O O O Si O O O Si Si O O Si O O O Si O Si O O Si O O O O O Si O Si O Si Si O O Si Si Si O O O O O Si O O O O Si Si O O O O Hf O O Hf Hf O O Hf O O O Hf O O O O O O O O O Hf O O O Hf Hf O O Hf O Hf O O Hf O Hf O Hf O O O Hf O Hf Hf O O O O O Hf Hf O Hf Hf Hf Hf O O O O O O Hf O O O O Hf O O Pb Sr O Pb O Pb O O Sr O O O Pb Sr Sr O", "tags": "0111101110000010111110111110000101101110001000100110001101101110110101012112212111112221121122221122211112222121211112222211211211111122112222221111111111111111", "positions_angstrom": [[4.499, 5.243, 7.837], [1.817, 2.384, 9.632], [5.47, 4.449, 11.693], [5.735, 8.963, 10.856], [1.721, 6.319, 11.842], [5.368, 9.921, 7.666], [9.216, 2.439, 19.745], [9.777, 0.378, 9.501], [9.952, 6.316, 10.519], [0.792, 3.009, 8.487], [7.914, 2.068, 6.213], [8.447, 5.785, 8.346], [2.76, 0.124, 5.472], [0.438, 2.083, 5.702], [8.803, 6.817, 9.47], [2.792, 8.955, 5.059], [10.207, 6.166, 15.825], [9.306, 8.249, 8.831], [0.06, 4.741, 16.454], [7.446, 7.069, 10.288], [0.459, 8.713, 10.767], [0.823, 3.657, 5.318], [4.182, 8.664, 10.556], [6.043, 0.968, 9.677], [8.37, 9.383, 11.003], [8.022, 2.037, 10.884], [1.634, 2.15, 11.257], [3.788, 9.513, 7.86], [1.086, 4.467, 7.768], [6.609, 2.054, 5.208], [2.963, 7.455, 5.89], [4.105, 7.194, 9.891], [4.731, 3.863, 5.582], [5.425, 2.846, 11.32], [4.318, 5.662, 9.387], [4.02, 1.155, 5.054], [2.59, 4.973, 11.482], [1.41, 4.156, 15.892], [3.367, 8.942, 11.928], [8.201, 5.135, 6.889], [9.337, 1.757, 5.46], [6.716, 5.608, 6.32], [0.068, 1.755, 11.51], [8.079, 3.522, 6.917], [2.84, 0.066, 7.092], [6.01, 0.874, 8.082], [5.601, 5.121, 10.214], [5.057, 2.26, 5.74], [9.622, 5.495, 6.119], [9.48, 1.8, 10.284], [6.465, 1.589, 11.123], [3.342, 8.028, 7.367], [1.396, 0.926, 5.012], [5.08, 5.308, 6.308], [0.371, 7.22, 11.533], [7.143, 8.307, 11.278], [7.493, 1.018, 7.403], [2.545, 1.012, 12.014], [6.516, 4.613, 12.858], [1.676, 6.366, 5.907], [2.944, 4.944, 9.9], [2.842, 10.134, 12.924], [9.859, 3.015, 9.275], [4.261, 6.503, 5.509], [3.525, 9.643, 9.45], [7.199, 7.857, 12.793], [0.707, 5.04, 6.256], [9.651, 9.351, 9.974], [0.707, 1.94, 7.284], [1.827, 3.617, 11.926], [5.08, 1.998, 7.353], [6.321, 0.759, 12.488], [9.001, 4.827, 22.449], [5.552, 10.489, 20.282], [5.315, 7.775, 20.285], [3.749, 2.241, 23.554], [7.249, 2.242, 23.556], [3.939, 6.615, 15.156], [5.498, 6.19, 23.929], [1.464, 9.011, 18.523], [7.17, 2.688, 18.43], [4.627, 6.773, 18.062], [5.09, 4.038, 16.549], [5.613, 9.054, 18.622], [0.245, 8.964, 22.173], [9.002, 3.385, 23.978], [3.749, 8.963, 22.17], [7.337, 8.098, 18.8], [5.208, 9.1, 16.559], [3.753, 6.242, 21.97], [1.979, 8.809, 16.604], [8.987, 5.346, 20.242], [7.243, 8.962, 22.171], [8.994, 10.076, 22.456], [7.247, 6.243, 21.97], [8.995, 0.942, 23.928], [4.596, 2.272, 18.924], [0.488, 6.168, 19.8], [5.497, 10.08, 22.459], [7.254, 3.713, 22.162], [1.998, 3.383, 23.972], [0.232, 1.116, 19.866], [1.931, 2.118, 19.52], [5.616, 2.246, 17.154], [2.17, 5.039, 20.25], [0.25, 6.244, 21.969], [5.502, 4.83, 22.447], [5.498, 0.945, 23.935], [0.246, 7.486, 23.559], [8.937, 10.415, 20.341], [3.748, 7.488, 23.559], [10.412, 7.712, 18.702], [8.993, 8.631, 23.983], [5.484, 5.117, 20.325], [3.525, 10.005, 16.168], [2.181, 7.495, 19.716], [7.003, 6.452, 19.87], [0.248, 2.24, 23.553], [1.997, 6.188, 23.925], [3.752, 3.712, 22.16], [1.997, 0.941, 23.926], [0.245, 0.993, 21.969], [7.394, 5.505, 18.147], [7.42, 1.1, 19.822], [7.244, 7.487, 23.56], [6.929, 6.799, 15.447], [8.673, 4.038, 18.503], [1.997, 10.075, 22.454], [5.302, 6.056, 16.294], [3.873, 6.397, 19.904], [3.801, 1.429, 16.49], [0.244, 0.082, 18.185], [1.612, 9.614, 13.81], [6.555, 1.425, 15.532], [3.755, 0.993, 21.972], [1.997, 8.63, 23.982], [3.557, 0.936, 19.856], [0.215, 4.894, 18.191], [7.245, 0.993, 21.972], [0.25, 3.713, 22.158], [5.494, 8.634, 23.988], [2.001, 4.827, 22.447], [8.998, 6.19, 23.927], [5.5, 3.387, 23.974], [9.879, 9.812, 13.359], [1.706, 6.991, 14.681], [6.866, 0.182, 18.108], [8.128, 5.927, 13.739], [3.555, 9.93, 18.432], [5.094, 2.166, 13.914], [10.266, 7.546, 12.979], [4.0, 4.951, 12.274], [2.689, 3.565, 17.755], [9.248, 3.751, 16.582], [1.825, 10.177, 20.354], [8.74, 9.547, 15.306], [8.698, 0.909, 16.476], [6.403, 9.375, 14.416], [8.731, 7.675, 16.891], [3.998, 10.379, 14.09]]}, "structure_after_r2SCAN": {"cell_angstrom": [10.5, 10.5, 29.0], "elements": "O O Si O O O O O O Si Si O Si Si Si O O O Si O O O Si O O O Si Si O O Si O O O Si O Si O O Si O O O O O Si O Si O Si Si O O Si Si Si O O O O O Si O O O O Si Si O O O O Hf O O Hf Hf O O Hf O O O Hf O O O O O O O O O Hf O O O Hf Hf O O Hf O Hf O O Hf O Hf O Hf O O O Hf O Hf Hf O O O O O Hf Hf O Hf Hf Hf Hf O O O O O O Hf O O O O Hf O O Pb Sr O Pb O Pb O O Sr O O O Pb Sr Sr O", "tags": "0111101110000010111110111110000101101110001000100110001101101110110101012112212111112221121122221122211112222121211112222211211211111122112222221111111111111111", "positions_angstrom": [[4.499, 5.243, 7.837], [1.828, 2.445, 9.629], [5.556, 4.596, 11.642], [5.762, 8.911, 10.841], [1.782, 6.408, 11.854], [5.368, 9.921, 7.666], [8.867, 3.545, 19.713], [9.851, 0.39, 9.492], [10.071, 6.284, 10.449], [0.792, 3.009, 8.487], [7.914, 2.068, 6.213], [8.447, 5.785, 8.346], [2.76, 0.124, 5.472], [0.438, 2.083, 5.702], [8.872, 6.797, 9.471], [2.792, 8.955, 5.059], [9.884, 7.273, 15.939], [9.336, 8.239, 8.814], [-0.311, 5.857, 16.614], [7.57, 7.055, 10.38], [0.448, 8.715, 10.783], [0.823, 3.657, 5.318], [4.182, 8.714, 10.575], [6.012, 1.014, 9.677], [8.36, 9.457, 10.906], [8.04, 1.973, 10.902], [1.625, 2.246, 11.246], [3.788, 9.513, 7.86], [1.086, 4.467, 7.768], [6.609, 2.054, 5.208], [2.963, 7.455, 5.89], [4.033, 7.245, 9.907], [4.731, 3.863, 5.582], [5.552, 2.988, 11.306], [4.292, 5.726, 9.369], [4.02, 1.155, 5.054], [2.621, 5.048, 11.493], [1.029, 5.219, 16.045], [3.459, 9.09, 11.984], [8.201, 5.135, 6.889], [9.337, 1.757, 5.46], [6.716, 5.608, 6.32], [0.072, 1.81, 11.518], [8.079, 3.522, 6.917], [2.84, 0.066, 7.092], [6.01, 0.874, 8.082], [5.612, 5.241, 10.154], [5.057, 2.26, 5.74], [9.622, 5.495, 6.119], [9.494, 1.795, 10.282], [6.451, 1.634, 11.128], [3.342, 8.028, 7.367], [1.396, 0.926, 5.012], [5.08, 5.308, 6.308], [0.374, 7.215, 11.539], [7.203, 8.343, 11.272], [7.493, 1.018, 7.403], [2.577, 1.132, 11.94], [6.633, 4.929, 12.729], [1.676, 6.366, 5.907], [2.948, 4.978, 9.906], [2.736, 10.277, 12.881], [9.853, 3.009, 9.264], [4.261, 6.503, 5.509], [3.533, 9.678, 9.45], [7.319, 8.068, 12.83], [0.707, 5.04, 6.256], [9.686, 9.358, 9.939], [0.707, 1.94, 7.284], [1.819, 3.708, 11.933], [5.08, 1.998, 7.353], [6.201, 0.82, 12.484], [8.603, 5.964, 22.542], [5.206, 11.634, 20.386], [4.828, 8.738, 20.014], [3.352, 3.377, 23.647], [6.852, 3.378, 23.649], [3.862, 7.906, 15.349], [5.101, 7.326, 24.022], [1.116, 10.051, 18.533], [6.661, 3.885, 18.587], [3.683, 6.898, 18.068], [4.744, 4.843, 16.379], [5.456, 10.24, 18.769], [-0.152, 10.101, 22.266], [8.604, 4.522, 24.071], [3.351, 10.1, 22.263], [7.151, 9.27, 19.146], [5.19, 9.622, 16.871], [3.356, 7.378, 22.064], [1.696, 9.683, 16.661], [8.542, 6.444, 20.299], [6.846, 10.099, 22.264], [8.596, 11.213, 22.549], [6.85, 7.38, 22.064], [8.597, 2.078, 24.022], [4.096, 3.116, 18.705], [0.07, 7.305, 19.894], [5.099, 11.216, 22.552], [6.856, 4.85, 22.256], [1.601, 4.519, 24.065], [-0.109, 2.189, 19.921], [1.603, 3.189, 19.69], [5.366, 3.1, 17.109], [1.695, 6.1, 20.39], [-0.148, 7.38, 22.062], [5.104, 5.966, 22.54], [5.1, 2.081, 24.028], [-0.152, 8.623, 23.652], [8.577, 11.57, 20.438], [3.35, 8.624, 23.652], [10.025, 8.809, 18.74], [8.596, 9.768, 24.076], [5.104, 6.195, 20.47], [3.471, 10.42, 16.226], [1.786, 8.544, 19.753], [6.61, 7.552, 20.004], [-0.15, 3.377, 23.646], [1.6, 7.324, 24.018], [3.354, 4.848, 22.254], [1.6, 2.078, 24.019], [-0.152, 2.129, 22.063], [6.845, 6.652, 18.213], [7.104, 2.294, 19.909], [6.846, 8.624, 23.653], [6.674, 7.324, 15.524], [8.198, 5.152, 18.575], [1.6, 11.211, 22.547], [5.004, 6.83, 16.5], [3.389, 7.32, 19.937], [3.937, 1.836, 16.259], [-0.049, 1.175, 18.235], [1.402, 9.748, 13.551], [6.524, 2.521, 15.51], [3.358, 2.129, 22.065], [1.6, 9.767, 24.075], [3.182, 1.901, 19.886], [-0.2, 6.007, 18.309], [6.847, 2.13, 22.066], [-0.148, 4.849, 22.252], [5.097, 9.771, 24.081], [1.604, 5.963, 22.54], [8.6, 7.326, 24.02], [5.102, 4.524, 24.067], [9.55, 9.844, 13.312], [1.552, 7.506, 14.76], [6.598, 1.387, 18.161], [8.028, 6.163, 14.055], [3.298, 10.834, 18.481], [4.948, 2.42, 13.889], [10.183, 7.479, 12.952], [4.054, 5.013, 12.256], [2.366, 4.694, 17.951], [8.843, 4.893, 16.682], [1.458, 11.23, 20.409], [8.233, 10.283, 15.195], [8.531, 1.769, 16.066], [5.961, 9.351, 14.237], [8.235, 8.658, 16.996], [3.749, 10.661, 14.135]]}, "run_times": ["melt and quench of 2 cells with the learned potential PET-MAD, 64 runs (160 atoms): 3,573 to 6,079 s each on 4 vCPUs (AMD EPYC, Intel Xeon).", "r²SCAN relaxation, 128 runs (160 atoms): 104 to 586 s each on 16 vCPUs (AMD EPYC, Intel Xeon).", "HSE06 single point, 4 runs (160 atoms): 405 to 635 s each on 16 vCPUs (AMD EPYC)."]}